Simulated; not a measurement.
{"formula": "Sr2Si", "space_group": "Pnma", "property": "band gap under pressure", "method": {"name": "r²SCAN, from cells of slightly less and more volume with the shape and atoms relaxed, at 0 K", "program": "dft", "known_error": "In our tests of r²SCAN on nine mostly stiff crystals without moments, the gap's dE/d ln V was on average 1.0 eV from the measured one and its dE/dP 7 meV per GPa, though a soft crystal's error per GPa can be many times that."}, "values": {"gap_slope_with_pressure_meV_per_GPa": -34.6, "gap_slope_with_log_volume_eV": 1.05, "least_direct_gap_slope_with_log_volume_eV": 1.05, "hydrostatic_bulk_modulus_GPa": 30.5}, "structure": {"cell": {"a": 8.132, "b": 5.142, "c": 9.58}, "sites": [["Sr", "4c", 0.0187, 0.25, 0.1739], ["Sr", "4c", 0.1506, 0.25, 0.5785], ["Si", "4c", 0.2532, 0.25, 0.8985]], "relaxed_in": "r²SCAN", "starting_structure": "a measured one from the Crystallography Open Database"}, "ground_state": {"method": "r²SCAN", "program": "dft", "energy_above_hull_meV_per_atom": 0, "band_gap_eV": 0.62, "magnetic_order": "none"}, "notes_on_the_results": {"notes": ["With 2% less and more volume (steps of 0.02 in ln V), and the shape and atoms relaxed, the pressure changes by +0.63 and −0.59 GPa, which is a bulk modulus of 30.5 GPa. Each 1% of volume changes a by 0.43%, b by 0.29% and c by 0.28%.", "The r²SCAN gap changes by −22 meV when squeezed and by +20 meV when stretched, so dE/d ln V is 1.05 eV and dE/dP is −34.6 meV per GPa.", "The gap stays direct, so the least direct gap has nearly the same slope.", "The remaining notes are on the crystal's structure and ground state.", "At its size, the gap in r²SCAN is typically 20 to 40% too narrow, by our tests, and can be under half the real one."]}, "run_times": {"this_property": ["r²SCAN relaxation in a fixed cell, 6 runs (12 atoms, 108 k-points): from 6 s (1 step) to 11 s (3 steps) on 16 vCPUs (AMD EPYC), summing to 51 s.", "r²SCAN single point with band energies, 3 runs (12 atoms, 60 k-points, bands at 52 k-points): 7 to 10 s each on 16 vCPUs (AMD EPYC), summing to 25 s.", "Together these used 20 vCPU-minutes."]}}